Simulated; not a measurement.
{"film": "amorphous In–Ga oxide (In:Ga = 1:5)", "defect": "an oxygen vacancy", "series": "Oxygen vacancies in amorphous In–Ga oxide (In:Ga = 1:5), from site to site", "method": "Plane-wave PAW DFT in our DFT code, at the one k-point (¼, ¼, ¼) and at the film's own fixed lattice. r²SCAN found the structures, with the middle of a smooth cutoff at 330 eV in the searches and then at 540 eV. HSE06, DD-PBE0 and HISS are single points at those structures, at 510 eV. DD-PBE0 has 1/ε∞ = 0.298 of exact exchange, by the film's calculated ε∞, and HISS is a double range-separated hybrid. An even number of electrons was relaxed without spin, and then tested for a lower magnetic state in r²SCAN, but in the hybrids only at saddles with a narrow gap. \"HSE06, relaxed\" is no single point, but has each structure converged again in HSE06. At each charge DFT relaxed starting structures about the site, and for a full shell that stayed there a learned potential proposed more. The lowest form at the site was taken, which needn't be the lowest in the cell. Where hops were searched, it then settled, step by step, into any lower minimum that it reaches with its electrons kept, either over less than 0.2 eV or, if that minimum is no hop away, by a way no higher than its lowest hop. Values are for the settled form unless they say otherwise. A vacancy lies at that O site of the perfect film which is left over when all O are matched to those by the least movement, so it can move while trapped electrons stay on some of the same metals. An ionised one often settles at another site, and its main level then includes that move. Annealing, which wasn't done, would let an ionised one find lower sites and the glass close up further about it, and so raise its levels. A formation energy has the Fermi level at the conduction edge, counts O from ½O₂ and H from ½H₂ at rest, and has Kumagai and Oba's correction for a charge's images. A level (q/q′) is the Fermi level at which those charges tie. Levels are counted from the same method's conduction edge in the perfect cell, with its atoms at rest, so a negative one is in the gap and a positive one in the band. That edge is at Γ, from a 2×2×2 mesh. Electrons that spread over more than a quarter of the atoms are the band's, and give no value. Atoms' shares and charges, lengths and harmonic wavenumbers are r²SCAN's. A free energy adds the ideal gas and three modes for each atom that comes or goes, and no other change in the film's vibrations or edges. To see whether the glass itself had relaxed, each full shell's form was undone, with any missing O put back in the best of up to 25 holes. A form one hop away wasn't, and may include such a gain. It's the end of one of the lowest few hops, and others may end lower. In, Ga and Zn count as bonded to O within 2.65, 2.35 and 2.5 Å, and to H within 2.45, 2.2 and 2.25. A bond to O is broken or made if it passes that by 0.15 Å on both sides. Coordinates are in Å from the O, the vacant site, the H or the middle of two H.", "film's_making": "The film is modelled by 8 cubic, periodic and stoichiometric cells of 180 atoms, with no surface and no hydrogen of their own. A learned potential cooled each from a melt, at 10 K/ps from 1,900 to 700 K, at no pressure. r²SCAN relaxed the cells to zero pressure, though a cube keeps a shear stress of about 1 GPa, and aged them: it put a vacancy (neutral, and +2) or a proton at each O, or a hydride beside each metal atom, relaxed, undid that and relaxed again, and kept any form that was over 0.04 eV lower with no O–O or metal–metal bond. A wider search can still find lower ones. A sputtered or ALD film isn't made so, and its structure may differ.", "known_errors": "At 34 sites r²SCAN's search was repeated with twice the effort and another seed. Of their 60 forms, 49 kept their energy within 0.05 eV. Seven came out lower, by up to 0.4 eV (about 30% of r²SCAN's gap), and four higher, by up to 0.75. Forms in five compositions were relaxed again in cells eight times as large, in r²SCAN at the lower cutoff and with no new search. Some bare vacancies then gave their electrons to the band, and fell by 0.4 to 1.5 eV (30% of r²SCAN's gap or more), so the small cell can hold forms that a film wouldn't. They were all three neutral ones whose filled level lay within 0.3 eV of the conduction edge, three of 13 from there to 0.7, and seven of nine at +1 within 0.6, but none of 13 deeper forms. With electrons kept at the defect, 39 levels moved by 0.05 eV (root mean square; 4% of that gap), and 81 formation energies by 0.06, but 20 others, in which more than five atoms move over 0.5 Å, by 0.18 (15%). At the same structures, 16 r²SCAN levels differed in VASP by 0.04 eV, and 40 formation energies by 0.07 (root mean squares; 3 and 5% of the gap). From each method's conduction edge, 29 levels lay on average 0.57 eV higher in r²SCAN than in the RPA with G₀W₀'s edge, and 0.40 higher in HSE06 (19 and 14% of G₀W₀'s gap). DD-PBE0's and HISS's differed from the RPA's by 2 and 5% of it (root mean squares), though their gaps are 17% wider. Where the ionised vacancy barely stays at its site, how far it settles depends on the search. ", "lab_check": "We found no measured thermodynamic level or formation energy of this defect in an amorphous film, so those and their trends with composition are unchecked. In crystalline ZnO, each method makes the vacancy deep, with no stable +1 charge, as is observed. Its filled level's depth there was 32% (1.0 eV) less than its absorption peak's energy in HSE06, which misses our bar of 0.8 eV, and 9 to 11% less in DD-PBE0 and HISS. With no bar set, 53 neutral vacancies' filled levels in amorphous InGaZnO₄ were compared with the mean optical depths of states in two sorts of transistor, which were put down to vacancies only by comparison with DFT. On average HSE06's were 17 and 31% too shallow, DD-PBE0's 36 and 13% too deep, and HISS's within 15%. HSE06's gap of amorphous InGaZnO₄ is 21% under measured ones, and DD-PBE0's and HISS's are 8 to 9% over.", "cell": {"atoms": "In12 Ga60 O108", "side_Å": 12.98, "film's_density_g/cm³": 5.5}, "site": "cell 2, site 125 (Ga3), an O that was chosen at random, apart from its cell's others", "that_O_in_the_perfect_film": {"its_metals_(and_how_many_O_each_has)": "Ga at 1.80 Å (4 O), Ga at 1.85 Å (5 O), Ga at 1.95 Å (5 O)", "Bader_charge_e": -1.32, "electron's_potential_energy_over_the_mean_at_O_eV": 0.1, "atoms_within_3.5_Å_xyz": "O 0.00 0.00 0.00; Ga -1.18 -0.68 1.17; Ga 1.12 1.27 0.74; Ga 1.31 -0.87 -1.16; O 2.19 0.76 -0.88; O -0.09 -1.32 -2.40; O -2.79 -0.31 0.37; O 1.81 -2.26 0.00; O 2.20 0.35 1.95; O -0.40 2.09 2.08; O -0.74 -0.45 2.97; O -0.98 -2.48 1.57; O 1.33 3.05 0.45; Ga -1.60 -2.33 -2.05"}, "cell's_gap_eV": {"r²SCAN": 2.07, "HSE06": 3.18, "DD-PBE0": 4.38, "HISS": 4.22, "HSE06, relaxed": 3.21}, "calculated_static_permittivity_in_the_correction": 11.8, "charges": [{"charge": "+2", "starting_structures": "27, of which 4 went to another place or bonding", "film's_change": {"furthest_move": "O by 1.16 Å", "move_over_0.5_Å": "3 O and 2 Ga", "bonds_broken": "1 In–O and 2 Ga–O", "bonds_made": "3 Ga–O"}, "atoms_within_3.5_Å_xyz": "Ga 1.17 1.42 0.87; O 1.78 0.76 -0.84; Ga 1.40 -1.00 -1.31; Ga -1.63 -1.02 1.23; O -2.17 -0.82 -0.45; O -0.11 -1.19 -2.35; O 1.59 -2.12 0.11; O -0.37 2.00 1.92; O -0.71 -0.51 2.79; O 2.15 0.34 1.98; Ga -1.69 -2.11 -1.79; O -0.90 -2.68 1.61; O 1.38 3.15 0.44", "formation_energy_eV": {"r²SCAN": 5.27, "HSE06": 5.61, "DD-PBE0": 6.72, "HISS": 6.88, "HSE06, relaxed": 5.66}, "of_which_the_images'_correction_in_r²SCAN_eV": 0.44, "a_lower_form_one_hop_away": {"hop": "the vacancy moves", "barrier_in_r²SCAN_eV": 0.51, "formation_energy_eV": {"r²SCAN": 4.0, "HSE06": 4.24, "DD-PBE0": 5.29, "HISS": 5.3, "HSE06, relaxed": 4.27}}}, {"charge": "+1", "starting_structures": "4, of which 1 gave electrons to the conduction band", "trapped_electrons": {"of_the_highest_filled_level": "Ga with 3 O has 26% (and gains 0.51 e), Ga with 4 O has 15% (and gains 0.25 e)", "closest_of_those_metals": "Ga–Ga at 2.81 Å, against 3.05 in the perfect film"}, "film's_change": {"furthest_move": "O by 0.90 Å", "move_over_0.5_Å": "1 O, 1 Ga and 1 In", "bonds_broken": "1 In–O and 2 Ga–O", "bonds_made": "2 Ga–O"}, "trapped_electrons'_Kohn–Sham_level_eV": {"r²SCAN": -1.66, "HSE06": -2.37, "DD-PBE0": -3.46, "HISS": -3.12, "HSE06, relaxed": -2.35}, "formation_energy_eV": {"r²SCAN": 4.89, "HSE06": 5.08, "DD-PBE0": 5.7, "HISS": 5.99, "HSE06, relaxed": 5.11}, "of_which_the_images'_correction_in_r²SCAN_eV": 0.14}, {"charge": "0", "starting_structures": "25", "trapped_electrons": {"of_the_highest_filled_level": "Ga with 3 O has 22% (and gains 0.68 e), Ga with 4 O has 18% (and gains 0.53 e)", "closest_of_those_metals": "Ga–Ga at 2.46 Å, against 3.05 in the perfect film"}, "film's_change": {"furthest_move": "Ga by 0.33 Å"}, "atoms_within_3.5_Å_xyz": "Ga -0.91 -0.55 1.08; Ga 0.89 1.09 0.73; Ga 1.44 -1.00 -1.27; O 1.97 0.71 -0.95; O -0.14 -1.24 -2.26; O -2.66 -0.33 0.33; O 1.74 -2.23 0.04; O 2.18 0.31 1.89; O -0.94 -2.41 1.52; O -0.55 2.15 2.19; O -0.72 -0.43 3.00; O 1.23 2.90 0.48; Ga -1.63 -2.34 -1.99", "trapped_electrons'_Kohn–Sham_level_eV": {"r²SCAN": -1.45, "HSE06": -2.16, "DD-PBE0": -3.23, "HISS": -2.84, "HSE06, relaxed": -2.17}, "formation_energy_eV": {"r²SCAN": 3.8, "HSE06": 3.66, "DD-PBE0": 3.76, "HISS": 4.06, "HSE06, relaxed": 3.66}}], "level_(+2/0)_from_the_conduction_edge_eV": {"r²SCAN": -0.73, "HSE06": -0.97, "DD-PBE0": -1.48, "HISS": -1.41, "HSE06, relaxed": -1.0}, "that_level_with_the_lower_forms_one_hop_away_eV": {"r²SCAN": -0.1, "HSE06": -0.29, "DD-PBE0": -0.76, "HISS": -0.62, "HSE06, relaxed": -0.3}, "stable_charge_at_the_conduction_edge,_before_any_hop": {"r²SCAN": "0", "HSE06": "0", "DD-PBE0": "0", "HISS": "0", "HSE06, relaxed": "0"}, "those_methods_agree_on_it": true, "levels_with_every_charge_at_the_chosen_site_eV": {"(+2/+1)": {"r²SCAN": -0.38, "HSE06": -0.53, "DD-PBE0": -1.01, "HISS": -0.88, "HSE06, relaxed": -0.55}, "(+1/0)": {"r²SCAN": -1.09, "HSE06": -1.42, "DD-PBE0": -1.94, "HISS": -1.94, "HSE06, relaxed": -1.45}}, "correlation_energy_U_there,_the_second_electron's_level_less_the_first's_eV": {"r²SCAN": -0.71, "HSE06": -0.9, "DD-PBE0": -0.93, "HISS": -1.05, "HSE06, relaxed": -0.91}, "repeats": [{"method": "Exact exchange with RPA correlation in our DFT code, on r²SCAN's orbitals, with a screening cutoff of 200 eV and at the same k-point and structures. The program warns of so coarse a mesh, but in one InGaZnO₄ cell a 2×2×2 one moved a level and two barriers by under 0.01 eV (about 1% of a barrier). The gap and the edge are G₀W₀'s, on r²SCAN, with a 2×2×2 mesh and a screening cutoff of 100 eV, and the images' correction is r²SCAN's.", "cell's_gap_eV": 3.75, "level_(+2/0)_from_the_conduction_edge_eV": -1.41}], "notes": ["At charge +1, the program warns of unconfirmed_state in HSE06, DD-PBE0, HISS and relaxed HSE06."], "note_on_the_runs": "A run of rough relaxations has up to four, with the time of all and the steps of the longest.", "run_times": ["rough r²SCAN relaxations of a search, in our DFT code, 27 runs (179 to 180 atoms): 66 to 2,102 s each on 4 vCPUs (AMD EPYC, Intel Xeon).", "relaxations with a learned potential, and not DFT, 2 runs (179 atoms): 6 s each on one shared H100.", "r²SCAN relaxation and single point, in our DFT code, 4 runs (179 to 180 atoms): 164 to 1,406 s each on 8 vCPUs (AMD EPYC, Intel Xeon).", "single points in HSE06, DD-PBE0, HISS, with the search for lower states, in our DFT code, 4 runs (179 to 180 atoms): 44 to 224 s each on one H100.", "HSE06 relaxation and single point, in our DFT code, 4 runs (179 to 180 atoms): 23 to 81 s each on one H100.", "the molecule O₂ in each method, in our DFT code (2 atoms): 52 s on one H200.", "r²SCAN force constants by finite differences, in our DFT code (180 atoms): 449 s on 8 vCPUs (Intel Xeon).", "single point with r²SCAN, then GW, in our DFT code (180 atoms): 50 s on one H100.", "single point with r²SCAN, then the RPA, in our DFT code, 2 runs (179 atoms): 95 to 98 s each on one H100.", "single points in r²SCAN, HSE06, DD-PBE0, HISS, with the search for lower states, in our DFT code (180 atoms): 142 s on one H100.", "single points in HSE06, with the search for lower states, in our DFT code (180 atoms): 39 s on one H100."]}